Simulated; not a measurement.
{"material": "amorphous Ba₀.₇Sr₀.₃O₁ on 4H-SiC", "family": "amorphous insulators on GaN and silicon carbide", "design": {"channel": "4H-SiC", "host": "Ba", "guest": "Sr", "share": 0.3, "nitrogen": 0}, "what": "one periodic stack of partly crystallised Ba₀.₇Sr₀.₃O₁ and 4H-SiC(0001), with two interfaces", "formula": "Ba30Sr13C120H24O55Si120", "method": "Quenched from the melt with the learned potential PET-MAD, and partly relaxed in r²SCAN with the channel's inner planes held. The barriers use this stack's line-up, HSE06 edges for the channel, and dielectric-dependent PBE0 edges for the vibrating glass. The channel is two mirrored halves, whose backs are capped with hydrogen and face each other across a gap.", "check_against_measurements": {"summary": "Barriers for holes were compared with 18 photoemission values from three groups, mostly of simple oxides on GaN. A change of insulator within one group's values was 0.63 eV off, against 1.03 eV for predicting no change, but among the metal oxides alone it was hardly better than predicting no change. Barriers for electrons failed the same check (1.6 eV off, no better than no change), and oxynitrides, the interface's own dipole and the other properties are unchecked.", "properties": {"barrier for holes": {"bar": "missed, with an error in a change of 0.63 eV, where 0.5 was allowed and predicting no change gives 1.03", "least_change_taken_as_resolved": "0.65 eV"}}, "failed": {"barrier for electrons": "an error in a change of 1.63 eV, against a bar of 0.50 and 1.60 for predicting no change"}}, "known_limit": "Against 12 measured cases on GaN and SiC, ten of this method's conduction edges were within about 0.8 eV, as often high as low. MgO's was about 3 eV too low, and that of an oxide of Al and Ti 1.5 eV too high. So a change in the barrier for electrons between insulators was no better than predicting none.", "caveats": ["By our own rule, a cell is partly crystallised if its cations' strongest Bragg peak is over half a perfect crystal's. Glassy ones have 0.15 to 0.4 of it, and some lie between.", "The hybrid's gaps of these glasses can miss those of real films by about 2 eV either way. Silica's is 9.9 eV against a measured 8.9 (Afanas'ev and Stesmans, 2000), and MgO's barriers on GaN are 2.3 eV for holes and 0.1 for electrons, against a measured 1.2 and 2.8 (Supardan and colleagues, 2019)."], "quench_ps": 13.8, "partly_crystallised": true, "strongest_bragg_peak_of_the_cations": 0.555, "barriers_ev": {"electrons": -0.688, "holes": 1.182}, "r2scan_gap_at_one_k_point_ev": 1.548, "largest_force_left_ev_angstrom": 0.148, "structure_from_learned_potential": {"lattice_angstrom": [[9.228, 5.328, 0.0], [-9.228, 5.328, 0.0], [0.0, 0.0, 53.959]], "sites_fractional": [["Si", 0.0094, 0.5079, 0.5104], ["Si", 0.1657, 0.8425, 0.5103], ["Si", 0.997, 0.0059, 0.5085], ["Si", 0.1647, 0.3324, 0.4991], ["Si", 0.3381, 0.6665, 0.5093], ["Si", 0.3299, 0.1818, 0.5085], ["Si", 0.5028, 0.5012, 0.5005], ["Si", 0.6672, 0.8386, 0.5097], ["Si", 0.4959, 0.0006, 0.5105], ["Si", 0.6647, 0.3322, 0.5098], ["Si", 0.832, 0.6648, 0.5107], ["Si", 0.8334, 0.1706, 0.5096], ["C", 0.1724, 0.674, 0.4978], ["C", 0.3326, 0.0098, 0.4981], ["C", 0.163, 0.1659, 0.4942], ["C", 0.334, 0.5001, 0.4952], ["C", 0.4996, 0.8349, 0.4972], ["C", 0.5022, 0.3352, 0.4953], ["C", 0.668, 0.6704, 0.4969], ["C", 0.8312, 0.0036, 0.4966], ["C", 0.6651, 0.1668, 0.4975], ["C", 0.8358, 0.5002, 0.4981], ["C", 0.9959, 0.835, 0.4976], ["C", 0.0004, 0.338, 0.4964], ["Si", 0.1677, 0.6692, 0.4623], ["Si", 0.3332, 0.0015, 0.4624], ["Si", 0.1656, 0.1647, 0.4598], ["Si", 0.3336, 0.501, 0.4596], ["Si", 0.4999, 0.8348, 0.4621], ["Si", 0.5009, 0.3325, 0.4604], ["Si", 0.6683, 0.6683, 0.461], ["Si", 0.832, 0.0004, 0.4618], ["Si", 0.666, 0.1659, 0.4622], ["Si", 0.8346, 0.5005, 0.4624], ["Si", 0.9991, 0.833, 0.4622], ["Si", 0.9984, 0.3338, 0.4607], ["C", 0.1667, 0.5, 0.4496], ["C", 0.3333, 0.8333, 0.4496], ["C", 0.1667, 1.0, 0.4496], ["C", 0.3333, 0.3333, 0.4496], ["C", 0.5, 0.6667, 0.4496], ["C", 0.5, 0.1667, 0.4496], ["C", 0.6667, 0.5, 0.4496], ["C", 0.8333, 0.8333, 0.4496], ["C", 0.6667, 1.0, 0.4496], ["C", 0.8333, 0.3333, 0.4496], ["C", 0.0, 0.6667, 0.4496], ["C", 0.0, 0.1667, 0.4496], ["Si", 0.1667, 0.5, 0.4145], ["Si", 0.3333, 0.8333, 0.4145], ["Si", 0.1667, 1.0, 0.4145], ["Si", 0.3333, 0.3333, 0.4145], ["Si", 0.5, 0.6667, 0.4145], ["Si", 0.5, 0.1667, 0.4145], ["Si", 0.6667, 0.5, 0.4145], ["Si", 0.8333, 0.8333, 0.4145], ["Si", 0.6667, 1.0, 0.4145], ["Si", 0.8333, 0.3333, 0.4145], ["Si", 0.0, 0.6667, 0.4145], ["Si", 0.0, 0.1667, 0.4145], ["C", 0.1667, 0.6667, 0.4029], ["C", 0.3333, 0.0, 0.4029], ["C", 0.1667, 0.1667, 0.4029], ["C", 0.3333, 0.5, 0.4029], ["C", 0.5, 0.8333, 0.4029], ["C", 0.5, 0.3333, 0.4029], ["C", 0.6667, 0.6667, 0.4029], ["C", 0.8333, 0.0, 0.4029], ["C", 0.6667, 0.1667, 0.4029], ["C", 0.8333, 0.5, 0.4029], ["C", 0.0, 0.8333, 0.4029], ["C", 0.0, 0.3333, 0.4029], ["Si", 0.1667, 0.6667, 0.3679], ["Si", 0.3333, 0.0, 0.3679], ["Si", 0.1667, 0.1667, 0.3679], ["Si", 0.3333, 0.5, 0.3679], ["Si", 0.5, 0.8333, 0.3679], ["Si", 0.5, 0.3333, 0.3679], ["Si", 0.6667, 0.6667, 0.3679], ["Si", 0.8333, 0.0, 0.3679], ["Si", 0.6667, 0.1667, 0.3679], ["Si", 0.8333, 0.5, 0.3679], ["Si", 0.0, 0.8333, 0.3679], ["Si", 0.0, 0.3333, 0.3679], ["C", 1.0, 0.5, 0.3563], ["C", 0.1667, 0.8333, 0.3563], ["C", 0.0, 0.0, 0.3563], ["C", 0.1667, 0.3333, 0.3563], ["C", 0.3333, 0.6667, 0.3563], ["C", 0.3333, 0.1667, 0.3563], ["C", 0.5, 0.5, 0.3563], ["C", 0.6667, 0.8333, 0.3563], ["C", 0.5, 1.0, 0.3563], ["C", 0.6667, 0.3333, 0.3563], ["C", 0.8333, 0.6667, 0.3563], ["C", 0.8333, 0.1667, 0.3563], ["Si", 1.0, 0.5, 0.3212], ["Si", 0.1667, 0.8333, 0.3212], ["Si", 0.0, 0.0, 0.3212], ["Si", 0.1667, 0.3333, 0.3212], ["Si", 0.3333, 0.6667, 0.3212], ["Si", 0.3333, 0.1667, 0.3212], ["Si", 0.5, 0.5, 0.3212], ["Si", 0.6667, 0.8333, 0.3212], ["Si", 0.5, 1.0, 0.3212], ["Si", 0.6667, 0.3333, 0.3212], ["Si", 0.8333, 0.6667, 0.3212], ["Si", 0.8333, 0.1667, 0.3212], ["C", 0.1667, 0.6667, 0.3095], ["C", 0.3333, 0.0, 0.3095], ["C", 0.1667, 0.1667, 0.3095], ["C", 0.3333, 0.5, 0.3095], ["C", 0.5, 0.8333, 0.3095], ["C", 0.5, 0.3333, 0.3095], ["C", 0.6667, 0.6667, 0.3095], ["C", 0.8333, 0.0, 0.3095], ["C", 0.6667, 0.1667, 0.3095], ["C", 0.8333, 0.5, 0.3095], ["C", 0.0, 0.8333, 0.3095], ["C", 0.0, 0.3333, 0.3095], ["H", 0.1667, 0.6667, 0.2897], ["H", 0.3333, 0.0, 0.2897], ["H", 0.1667, 0.1667, 0.2897], ["H", 0.3333, 0.5, 0.2897], ["H", 0.5, 0.8333, 0.2897], ["H", 0.5, 0.3333, 0.2897], ["H", 0.6667, 0.6667, 0.2897], ["H", 0.8333, 0.0, 0.2897], ["H", 0.6667, 0.1667, 0.2897], ["H", 0.8333, 0.5, 0.2897], ["H", 0.0, 0.8333, 0.2897], ["H", 0.0, 0.3333, 0.2897], ["Si", 0.9916, 0.5017, 0.9985], ["Si", 0.1712, 0.8354, 0.0064], ["Si", 0.0024, 0.0048, 0.0083], ["Si", 0.1668, 0.3366, 0.9986], ["Si", 0.3367, 0.6666, 0.9972], ["Si", 0.3287, 0.1624, 0.9981], ["Si", 0.5028, 0.5026, 0.9977], ["Si", 0.6695, 0.8364, 0.999], ["Si", 0.4997, 0.9962, 0.9984], ["Si", 0.6617, 0.3307, 0.9981], ["Si", 0.8357, 0.6759, 0.9985], ["Si", 0.836, 0.1731, 0.9981], ["C", 0.1666, 0.6657, 0.0105], ["C", 0.3359, 0.0022, 0.0118], ["C", 0.1687, 0.1711, 0.0121], ["C", 0.3344, 0.5011, 0.0106], ["C", 0.5004, 0.8318, 0.011], ["C", 0.4955, 0.3312, 0.0103], ["C", 0.6683, 0.6696, 0.0111], ["C", 0.8349, 0.0041, 0.0117], ["C", 0.6666, 0.166, 0.0107], ["C", 0.8286, 0.5033, 0.0108], ["C", 0.0037, 0.8366, 0.0125], ["C", 0.0006, 0.3381, 0.0108], ["Si", 0.1672, 0.6656, 0.0466], ["Si", 0.3352, 0.0014, 0.0471], ["Si", 0.1684, 0.1693, 0.0474], ["Si", 0.3342, 0.5008, 0.0457], ["Si", 0.5, 0.8322, 0.0459], ["Si", 0.4995, 0.3334, 0.0456], ["Si", 0.6657, 0.6658, 0.046], ["Si", 0.8323, 0.001, 0.0473], ["Si", 0.6671, 0.167, 0.0458], ["Si", 0.8312, 0.4996, 0.0459], ["Si", 0.9999, 0.8326, 0.0481], ["Si", 0.9996, 0.3345, 0.0459], ["C", 0.1667, 0.5, 0.0582], ["C", 0.3333, 0.8333, 0.0582], ["C", 0.1667, 1.0, 0.0582], ["C", 0.3333, 0.3333, 0.0582], ["C", 0.5, 0.6667, 0.0582], ["C", 0.5, 0.1667, 0.0582], ["C", 0.6667, 0.5, 0.0582], ["C", 0.8333, 0.8333, 0.0582], ["C", 0.6667, 1.0, 0.0582], ["C", 0.8333, 0.3333, 0.0582], ["C", 0.0, 0.6667, 0.0582], ["C", 0.0, 0.1667, 0.0582], ["Si", 0.1667, 0.5, 0.0933], ["Si", 0.3333, 0.8333, 0.0933], ["Si", 0.1667, 1.0, 0.0933], ["Si", 0.3333, 0.3333, 0.0933], ["Si", 0.5, 0.6667, 0.0933], ["Si", 0.5, 0.1667, 0.0933], ["Si", 0.6667, 0.5, 0.0933], ["Si", 0.8333, 0.8333, 0.0933], ["Si", 0.6667, 1.0, 0.0933], ["Si", 0.8333, 0.3333, 0.0933], ["Si", 0.0, 0.6667, 0.0933], ["Si", 0.0, 0.1667, 0.0933], ["C", 0.1667, 0.6667, 0.105], ["C", 0.3333, 0.0, 0.105], ["C", 0.1667, 0.1667, 0.105], ["C", 0.3333, 0.5, 0.105], ["C", 0.5, 0.8333, 0.105], ["C", 0.5, 0.3333, 0.105], ["C", 0.6667, 0.6667, 0.105], ["C", 0.8333, 0.0, 0.105], ["C", 0.6667, 0.1667, 0.105], ["C", 0.8333, 0.5, 0.105], ["C", 0.0, 0.8333, 0.105], ["C", 0.0, 0.3333, 0.105], ["Si", 0.1667, 0.6667, 0.14], ["Si", 0.3333, 0.0, 0.14], ["Si", 0.1667, 0.1667, 0.14], ["Si", 0.3333, 0.5, 0.14], ["Si", 0.5, 0.8333, 0.14], ["Si", 0.5, 0.3333, 0.14], ["Si", 0.6667, 0.6667, 0.14], ["Si", 0.8333, 0.0, 0.14], ["Si", 0.6667, 0.1667, 0.14], ["Si", 0.8333, 0.5, 0.14], ["Si", 0.0, 0.8333, 0.14], ["Si", 0.0, 0.3333, 0.14], ["C", 1.0, 0.5, 0.1516], ["C", 0.1667, 0.8333, 0.1516], ["C", 0.0, 0.0, 0.1516], ["C", 0.1667, 0.3333, 0.1516], ["C", 0.3333, 0.6667, 0.1516], ["C", 0.3333, 0.1667, 0.1516], ["C", 0.5, 0.5, 0.1516], ["C", 0.6667, 0.8333, 0.1516], ["C", 0.5, 1.0, 0.1516], ["C", 0.6667, 0.3333, 0.1516], ["C", 0.8333, 0.6667, 0.1516], ["C", 0.8333, 0.1667, 0.1516], ["Si", 1.0, 0.5, 0.1866], ["Si", 0.1667, 0.8333, 0.1866], ["Si", 0.0, 0.0, 0.1866], ["Si", 0.1667, 0.3333, 0.1866], ["Si", 0.3333, 0.6667, 0.1866], ["Si", 0.3333, 0.1667, 0.1866], ["Si", 0.5, 0.5, 0.1866], ["Si", 0.6667, 0.8333, 0.1866], ["Si", 0.5, 1.0, 0.1866], ["Si", 0.6667, 0.3333, 0.1866], ["Si", 0.8333, 0.6667, 0.1866], ["Si", 0.8333, 0.1667, 0.1866], ["C", 0.1667, 0.6667, 0.1983], ["C", 0.3333, 0.0, 0.1983], ["C", 0.1667, 0.1667, 0.1983], ["C", 0.3333, 0.5, 0.1983], ["C", 0.5, 0.8333, 0.1983], ["C", 0.5, 0.3333, 0.1983], ["C", 0.6667, 0.6667, 0.1983], ["C", 0.8333, 0.0, 0.1983], ["C", 0.6667, 0.1667, 0.1983], ["C", 0.8333, 0.5, 0.1983], ["C", 0.0, 0.8333, 0.1983], ["C", 0.0, 0.3333, 0.1983], ["H", 0.1667, 0.6667, 0.2182], ["H", 0.3333, 0.0, 0.2182], ["H", 0.1667, 0.1667, 0.2182], ["H", 0.3333, 0.5, 0.2182], ["H", 0.5, 0.8333, 0.2182], ["H", 0.5, 0.3333, 0.2182], ["H", 0.6667, 0.6667, 0.2182], ["H", 0.8333, 0.0, 0.2182], ["H", 0.6667, 0.1667, 0.2182], ["H", 0.8333, 0.5, 0.2182], ["H", 0.0, 0.8333, 0.2182], ["H", 0.0, 0.3333, 0.2182], ["O", 0.6865, 0.8139, 0.7672], ["O", 0.1406, 0.2796, 0.9127], ["O", 0.815, 0.6542, 0.5405], ["Ba", 0.2486, 0.5364, 0.6918], ["O", 0.2664, 0.7618, 0.6572], ["O", 0.2263, 0.4337, 0.7816], ["O", 0.4065, 0.1927, 0.6602], ["Ba", 0.9673, 0.8672, 0.5703], ["O", 0.0131, 0.042, 0.5375], ["Sr", 0.1538, 0.1337, 0.6892], ["O", 0.0018, 0.0198, 0.804], ["O", 0.3313, 0.6573, 0.9672], ["Sr", 0.5505, 0.4035, 0.692], ["Ba", 0.495, 0.806, 0.6287], ["O", 0.2414, 0.7487, 0.7188], ["O", 0.7137, 0.8147, 0.5996], ["O", 0.8412, 0.2303, 0.7763], ["O", 0.4796, 0.9811, 0.9693], ["O", 0.8625, 0.7687, 0.855], ["Sr", 0.5413, 0.7127, 0.94], ["O", 0.4564, 0.9836, 0.6032], ["O", 0.5772, 0.4015, 0.6018], ["O", 0.8518, 0.192, 0.5392], ["Sr", 0.7479, 0.8532, 0.6852], ["Ba", 0.6572, 0.7846, 0.869], ["Ba", 0.0272, 0.4868, 0.7571], ["Sr", 0.3444, 0.3156, 0.9408], ["O", 0.1483, 0.3292, 0.6551], ["O", 0.1653, 0.3222, 0.9688], ["O", 0.6926, 0.8586, 0.9697], ["O", 0.492, 0.4351, 0.8473], ["Ba", 0.1006, 0.5079, 0.6255], ["Ba", 0.1963, 0.9298, 0.6307], ["O", 0.9642, 0.6878, 0.7652], ["O", 0.549, 0.437, 0.7698], ["Sr", 0.698, 0.4972, 0.8733], ["Ba", 0.9065, 0.2182, 0.8878], ["Ba", 0.9008, 0.0437, 0.7487], ["Sr", 0.3243, 0.3614, 0.7458], ["Ba", 0.1166, 0.2889, 0.5612], ["O", 0.5855, 0.7624, 0.8247], ["Sr", 0.0311, 0.2576, 0.8062], ["Sr", 0.3367, 0.338, 0.6249], ["O", 0.5493, 0.5473, 0.9055], ["Ba", 0.8357, 0.4486, 0.571], ["O", 0.6724, 0.8329, 0.5394], ["O", 0.3207, 0.2382, 0.5361], ["O", 0.6537, 0.3224, 0.9683], ["Ba", 0.9344, 0.0963, 0.6295], ["O", 0.3323, 0.1492, 0.7227], ["O", 0.2953, 0.135, 0.9691], ["O", 0.8444, 0.1703, 0.9683], ["O", 0.9978, 0.9339, 0.659], ["Ba", 0.9719, 0.7047, 0.691], ["O", 0.8713, 0.2819, 0.6046], ["Ba", 0.5453, 0.6004, 0.5671], ["O", 0.0675, 0.2386, 0.8508], ["Sr", 0.7347, 0.6334, 0.7447], ["Ba", 0.6226, 0.2083, 0.6298], ["O", 0.1667, 0.1409, 0.5979], ["Sr", 0.2006, 0.8972, 0.7491], ["O", 0.6908, 0.0255, 0.6565], ["O", 0.467, 0.5617, 0.7157], ["O", 0.0323, 0.5074, 0.54], ["Ba", 0.1236, 0.4812, 0.939], ["Ba", 0.4199, 0.1606, 0.57], ["O", 0.7141, 0.6182, 0.6701], ["Ba", 0.7738, 0.6474, 0.6252], ["O", 0.3509, 0.6316, 0.5382], ["Ba", 0.7669, 0.5241, 0.9393], ["Ba", 0.8297, 0.7552, 0.8038], ["Ba", 0.6174, 0.9626, 0.7978], ["Ba", 0.4174, 0.9737, 0.6903], ["O", 0.4862, 0.9894, 0.5405], ["O", 0.671, 0.9943, 0.7154], ["O", 0.0782, 0.2943, 0.7173], ["Ba", 0.3088, 0.4281, 0.8736], ["O", 0.7582, 0.4122, 0.7141], ["O", 0.8662, 0.7219, 0.9698], ["O", 0.0218, 0.695, 0.603], ["O", 0.6373, 0.3227, 0.5391], ["Sr", 0.4586, 0.5192, 0.8052], ["Ba", 0.6413, 0.1233, 0.9379], ["Ba", 0.9409, 0.0246, 0.9461], ["O", 0.1606, 0.8523, 0.5401], ["O", 0.9321, 0.878, 0.7154], ["Ba", 0.8345, 0.2329, 0.6957], ["O", 0.7495, 0.9756, 0.9116], ["O", 0.7996, 0.3822, 0.9009], ["Ba", 0.2606, 0.7432, 0.5689], ["O", 0.5124, 0.5113, 0.9676], ["O", 0.3175, 0.546, 0.6006], ["Ba", 0.087, 0.0178, 0.8464], ["Sr", 0.4875, 0.7932, 0.7403], ["Ba", 0.6877, 0.0181, 0.5709], ["O", 0.4374, 0.9544, 0.7661], ["O", 0.9809, 0.511, 0.969], ["Ba", 0.5979, 0.2319, 0.755]]}, "structure_after_r2scan": {"lattice_angstrom": [[9.228, 5.328, 0.0], [-9.228, 5.328, 0.0], [0.0, 0.0, 53.959]], "sites_fractional": [["Si", 0.0092, 0.5061, 0.51], ["Si", 0.1686, 0.8393, 0.5103], ["Si", 0.9959, 0.0007, 0.5091], ["Si", 0.1646, 0.3305, 0.4997], ["Si", 0.339, 0.6637, 0.5088], ["Si", 0.331, 0.1785, 0.5089], ["Si", 0.502, 0.4986, 0.4998], ["Si", 0.6668, 0.8341, 0.5092], ["Si", 0.4991, 0.9981, 0.5103], ["Si", 0.6648, 0.3306, 0.5096], ["Si", 0.8325, 0.6611, 0.5104], ["Si", 0.8335, 0.1685, 0.5098], ["C", 0.1732, 0.6718, 0.4976], ["C", 0.3346, 0.0074, 0.4982], ["C", 0.1627, 0.1635, 0.495], ["C", 0.3333, 0.4975, 0.4945], ["C", 0.5004, 0.8325, 0.4968], ["C", 0.5017, 0.333, 0.4953], ["C", 0.6684, 0.6672, 0.4965], ["C", 0.8318, 0.0012, 0.4968], ["C", 0.666, 0.1655, 0.4974], ["C", 0.8358, 0.4978, 0.4978], ["C", 0.9978, 0.8324, 0.4979], ["C", 0.0004, 0.3358, 0.4964], ["Si", 0.1681, 0.669, 0.4623], ["Si", 0.3337, 0.0014, 0.4625], ["Si", 0.1652, 0.1642, 0.4603], ["Si", 0.3331, 0.5003, 0.4593], ["Si", 0.4999, 0.8344, 0.462], ["Si", 0.501, 0.3321, 0.4604], ["Si", 0.6681, 0.6674, 0.4608], ["Si", 0.832, 0.9999, 0.462], ["Si", 0.6664, 0.1657, 0.4623], ["Si", 0.8348, 0.4999, 0.4624], ["Si", 0.9993, 0.8324, 0.4624], ["Si", 0.9986, 0.3331, 0.4608], ["C", 0.1667, 0.5, 0.4496], ["C", 0.3333, 0.8333, 0.4496], ["C", 0.1667, 1.0, 0.4496], ["C", 0.3333, 0.3333, 0.4496], ["C", 0.5, 0.6667, 0.4496], ["C", 0.5, 0.1667, 0.4496], ["C", 0.6667, 0.5, 0.4496], ["C", 0.8333, 0.8333, 0.4496], ["C", 0.6667, 1.0, 0.4496], ["C", 0.8333, 0.3333, 0.4496], ["C", 0.0, 0.6667, 0.4496], ["C", 0.0, 0.1667, 0.4496], ["Si", 0.1667, 0.5, 0.4145], ["Si", 0.3333, 0.8333, 0.4145], ["Si", 0.1667, 1.0, 0.4145], ["Si", 0.3333, 0.3333, 0.4145], ["Si", 0.5, 0.6667, 0.4145], ["Si", 0.5, 0.1667, 0.4145], ["Si", 0.6667, 0.5, 0.4145], ["Si", 0.8333, 0.8333, 0.4145], ["Si", 0.6667, 1.0, 0.4145], ["Si", 0.8333, 0.3333, 0.4145], ["Si", 0.0, 0.6667, 0.4145], ["Si", 0.0, 0.1667, 0.4145], ["C", 0.1667, 0.6667, 0.4029], ["C", 0.3333, 0.0, 0.4029], ["C", 0.1667, 0.1667, 0.4029], ["C", 0.3333, 0.5, 0.4029], ["C", 0.5, 0.8333, 0.4029], ["C", 0.5, 0.3333, 0.4029], ["C", 0.6667, 0.6667, 0.4029], ["C", 0.8333, 0.0, 0.4029], ["C", 0.6667, 0.1667, 0.4029], ["C", 0.8333, 0.5, 0.4029], ["C", 0.0, 0.8333, 0.4029], ["C", 0.0, 0.3333, 0.4029], ["Si", 0.1667, 0.6667, 0.3679], ["Si", 0.3333, 0.0, 0.3679], ["Si", 0.1667, 0.1667, 0.3679], ["Si", 0.3333, 0.5, 0.3679], ["Si", 0.5, 0.8333, 0.3679], ["Si", 0.5, 0.3333, 0.3679], ["Si", 0.6667, 0.6667, 0.3679], ["Si", 0.8333, 0.0, 0.3679], ["Si", 0.6667, 0.1667, 0.3679], ["Si", 0.8333, 0.5, 0.3679], ["Si", 0.0, 0.8333, 0.3679], ["Si", 0.0, 0.3333, 0.3679], ["C", 1.0, 0.5, 0.3563], ["C", 0.1667, 0.8333, 0.3563], ["C", 0.0, 0.0, 0.3563], ["C", 0.1667, 0.3333, 0.3563], ["C", 0.3333, 0.6667, 0.3563], ["C", 0.3333, 0.1667, 0.3563], ["C", 0.5, 0.5, 0.3563], ["C", 0.6667, 0.8333, 0.3563], ["C", 0.5, 1.0, 0.3563], ["C", 0.6667, 0.3333, 0.3563], ["C", 0.8333, 0.6667, 0.3563], ["C", 0.8333, 0.1667, 0.3563], ["Si", 1.0, 0.5, 0.3212], ["Si", 0.1667, 0.8333, 0.3212], ["Si", 0.0, 0.0, 0.3212], ["Si", 0.1667, 0.3333, 0.3212], ["Si", 0.3333, 0.6667, 0.3212], ["Si", 0.3333, 0.1667, 0.3212], ["Si", 0.5, 0.5, 0.3212], ["Si", 0.6667, 0.8333, 0.3212], ["Si", 0.5, 1.0, 0.3212], ["Si", 0.6667, 0.3333, 0.3212], ["Si", 0.8333, 0.6667, 0.3212], ["Si", 0.8333, 0.1667, 0.3212], ["C", 0.1667, 0.6667, 0.3095], ["C", 0.3333, 0.0, 0.3095], ["C", 0.1667, 0.1667, 0.3095], ["C", 0.3333, 0.5, 0.3095], ["C", 0.5, 0.8333, 0.3095], ["C", 0.5, 0.3333, 0.3095], ["C", 0.6667, 0.6667, 0.3095], ["C", 0.8333, 0.0, 0.3095], ["C", 0.6667, 0.1667, 0.3095], ["C", 0.8333, 0.5, 0.3095], ["C", 0.0, 0.8333, 0.3095], ["C", 0.0, 0.3333, 0.3095], ["H", 0.1667, 0.6667, 0.2897], ["H", 0.3333, 0.0, 0.2897], ["H", 0.1667, 0.1667, 0.2897], ["H", 0.3333, 0.5, 0.2897], ["H", 0.5, 0.8333, 0.2897], ["H", 0.5, 0.3333, 0.2897], ["H", 0.6667, 0.6667, 0.2897], ["H", 0.8333, 0.0, 0.2897], ["H", 0.6667, 0.1667, 0.2897], ["H", 0.8333, 0.5, 0.2897], ["H", 0.0, 0.8333, 0.2897], ["H", 0.0, 0.3333, 0.2897], ["Si", 0.992, 0.501, 0.9986], ["Si", 0.1708, 0.8347, 0.0063], ["Si", 0.0023, 0.0034, 0.0087], ["Si", 0.1668, 0.3352, 0.9987], ["Si", 0.3363, 0.6657, 0.9973], ["Si", 0.3263, 0.1593, 0.9983], ["Si", 0.5019, 0.5008, 0.9979], ["Si", 0.6669, 0.8344, 0.9994], ["Si", 0.4992, 0.9961, 0.9981], ["Si", 0.6615, 0.3299, 0.9978], ["Si", 0.8348, 0.674, 0.9986], ["Si", 0.8366, 0.172, 0.9984], ["C", 0.1667, 0.6652, 0.0104], ["C", 0.3358, 0.001, 0.0119], ["C", 0.168, 0.1701, 0.0123], ["C", 0.3346, 0.5003, 0.0105], ["C", 0.4995, 0.8316, 0.011], ["C", 0.4953, 0.3298, 0.0101], ["C", 0.6672, 0.6681, 0.011], ["C", 0.8339, 0.0023, 0.0118], ["C", 0.667, 0.166, 0.0104], ["C", 0.8283, 0.5021, 0.0106], ["C", 0.0029, 0.835, 0.0127], ["C", 0.0012, 0.3378, 0.0108], ["Si", 0.1673, 0.6657, 0.0466], ["Si", 0.3351, 0.0009, 0.0471], ["Si", 0.168, 0.1689, 0.0475], ["Si", 0.334, 0.5005, 0.0456], ["Si", 0.4997, 0.832, 0.0459], ["Si", 0.4992, 0.3327, 0.0455], ["Si", 0.6653, 0.6652, 0.046], ["Si", 0.8324, 0.0007, 0.0473], ["Si", 0.667, 0.1668, 0.0456], ["Si", 0.8307, 0.4992, 0.0457], ["Si", 0.9997, 0.8322, 0.0483], ["Si", 0.9997, 0.3346, 0.0458], ["C", 0.1667, 0.5, 0.0582], ["C", 0.3333, 0.8333, 0.0582], ["C", 0.1667, 1.0, 0.0582], ["C", 0.3333, 0.3333, 0.0582], ["C", 0.5, 0.6667, 0.0582], ["C", 0.5, 0.1667, 0.0582], ["C", 0.6667, 0.5, 0.0582], ["C", 0.8333, 0.8333, 0.0582], ["C", 0.6667, 1.0, 0.0582], ["C", 0.8333, 0.3333, 0.0582], ["C", 0.0, 0.6667, 0.0582], ["C", 0.0, 0.1667, 0.0582], ["Si", 0.1667, 0.5, 0.0933], ["Si", 0.3333, 0.8333, 0.0933], ["Si", 0.1667, 1.0, 0.0933], ["Si", 0.3333, 0.3333, 0.0933], ["Si", 0.5, 0.6667, 0.0933], ["Si", 0.5, 0.1667, 0.0933], ["Si", 0.6667, 0.5, 0.0933], ["Si", 0.8333, 0.8333, 0.0933], ["Si", 0.6667, 1.0, 0.0933], ["Si", 0.8333, 0.3333, 0.0933], ["Si", 0.0, 0.6667, 0.0933], ["Si", 0.0, 0.1667, 0.0933], ["C", 0.1667, 0.6667, 0.105], ["C", 0.3333, 0.0, 0.105], ["C", 0.1667, 0.1667, 0.105], ["C", 0.3333, 0.5, 0.105], ["C", 0.5, 0.8333, 0.105], ["C", 0.5, 0.3333, 0.105], ["C", 0.6667, 0.6667, 0.105], ["C", 0.8333, 0.0, 0.105], ["C", 0.6667, 0.1667, 0.105], ["C", 0.8333, 0.5, 0.105], ["C", 0.0, 0.8333, 0.105], ["C", 0.0, 0.3333, 0.105], ["Si", 0.1667, 0.6667, 0.14], ["Si", 0.3333, 0.0, 0.14], ["Si", 0.1667, 0.1667, 0.14], ["Si", 0.3333, 0.5, 0.14], ["Si", 0.5, 0.8333, 0.14], ["Si", 0.5, 0.3333, 0.14], ["Si", 0.6667, 0.6667, 0.14], ["Si", 0.8333, 0.0, 0.14], ["Si", 0.6667, 0.1667, 0.14], ["Si", 0.8333, 0.5, 0.14], ["Si", 0.0, 0.8333, 0.14], ["Si", 0.0, 0.3333, 0.14], ["C", 1.0, 0.5, 0.1516], ["C", 0.1667, 0.8333, 0.1516], ["C", 0.0, 0.0, 0.1516], ["C", 0.1667, 0.3333, 0.1516], ["C", 0.3333, 0.6667, 0.1516], ["C", 0.3333, 0.1667, 0.1516], ["C", 0.5, 0.5, 0.1516], ["C", 0.6667, 0.8333, 0.1516], ["C", 0.5, 1.0, 0.1516], ["C", 0.6667, 0.3333, 0.1516], ["C", 0.8333, 0.6667, 0.1516], ["C", 0.8333, 0.1667, 0.1516], ["Si", 1.0, 0.5, 0.1866], ["Si", 0.1667, 0.8333, 0.1866], ["Si", 0.0, 0.0, 0.1866], ["Si", 0.1667, 0.3333, 0.1866], ["Si", 0.3333, 0.6667, 0.1866], ["Si", 0.3333, 0.1667, 0.1866], ["Si", 0.5, 0.5, 0.1866], ["Si", 0.6667, 0.8333, 0.1866], ["Si", 0.5, 1.0, 0.1866], ["Si", 0.6667, 0.3333, 0.1866], ["Si", 0.8333, 0.6667, 0.1866], ["Si", 0.8333, 0.1667, 0.1866], ["C", 0.1667, 0.6667, 0.1983], ["C", 0.3333, 0.0, 0.1983], ["C", 0.1667, 0.1667, 0.1983], ["C", 0.3333, 0.5, 0.1983], ["C", 0.5, 0.8333, 0.1983], ["C", 0.5, 0.3333, 0.1983], ["C", 0.6667, 0.6667, 0.1983], ["C", 0.8333, 0.0, 0.1983], ["C", 0.6667, 0.1667, 0.1983], ["C", 0.8333, 0.5, 0.1983], ["C", 0.0, 0.8333, 0.1983], ["C", 0.0, 0.3333, 0.1983], ["H", 0.1667, 0.6667, 0.2182], ["H", 0.3333, 0.0, 0.2182], ["H", 0.1667, 0.1667, 0.2182], ["H", 0.3333, 0.5, 0.2182], ["H", 0.5, 0.8333, 0.2182], ["H", 0.5, 0.3333, 0.2182], ["H", 0.6667, 0.6667, 0.2182], ["H", 0.8333, 0.0, 0.2182], ["H", 0.6667, 0.1667, 0.2182], ["H", 0.8333, 0.5, 0.2182], ["H", 0.0, 0.8333, 0.2182], ["H", 0.0, 0.3333, 0.2182], ["O", 0.6605, 0.7385, 0.7728], ["O", 0.1853, 0.3194, 0.9096], ["O", 0.8138, 0.6458, 0.5401], ["Ba", 0.2389, 0.4865, 0.6917], ["O", 0.279, 0.7086, 0.6575], ["O", 0.2301, 0.3926, 0.7795], ["O", 0.4133, 0.1527, 0.6603], ["Ba", 0.9757, 0.8449, 0.5704], ["O", 0.0067, 0.0256, 0.5386], ["Sr", 0.1666, 0.1007, 0.6874], ["O", 0.0045, 0.9802, 0.8009], ["O", 0.333, 0.6561, 0.9672], ["Sr", 0.5555, 0.358, 0.6915], ["Ba", 0.5037, 0.7628, 0.6281], ["O", 0.2254, 0.6831, 0.722], ["O", 0.7193, 0.7741, 0.5984], ["O", 0.8312, 0.1733, 0.7749], ["O", 0.4813, 0.9837, 0.9689], ["O", 0.8889, 0.7488, 0.8533], ["Sr", 0.5407, 0.7011, 0.9405], ["O", 0.4633, 0.9458, 0.6038], ["O", 0.589, 0.3504, 0.6035], ["O", 0.8498, 0.1888, 0.5395], ["Sr", 0.7008, 0.7798, 0.6885], ["Ba", 0.7005, 0.7887, 0.8726], ["Ba", 0.0176, 0.4374, 0.7543], ["Sr", 0.3468, 0.31, 0.9416], ["O", 0.1554, 0.2818, 0.6548], ["O", 0.1671, 0.319, 0.9688], ["O", 0.687, 0.8546, 0.9698], ["O", 0.497, 0.3695, 0.8461], ["Ba", 0.1078, 0.4629, 0.6252], ["Ba", 0.2072, 0.8826, 0.631], ["O", 0.9573, 0.6359, 0.7673], ["O", 0.5329, 0.3677, 0.7688], ["Sr", 0.7123, 0.4727, 0.8719], ["Ba", 0.9419, 0.2184, 0.8874], ["Ba", 0.8802, 0.9774, 0.751], ["Sr", 0.3121, 0.2986, 0.745], ["Ba", 0.1182, 0.2612, 0.5646], ["O", 0.539, 0.6939, 0.8331], ["Sr", 0.03, 0.2191, 0.8039], ["Sr", 0.3457, 0.296, 0.6248], ["O", 0.5943, 0.5664, 0.9024], ["Ba", 0.8358, 0.4057, 0.5705], ["O", 0.6699, 0.8198, 0.5387], ["O", 0.3241, 0.23, 0.537], ["O", 0.6535, 0.3221, 0.9678], ["Ba", 0.9402, 0.0474, 0.6312], ["O", 0.3108, 0.0731, 0.7228], ["O", 0.2869, 0.1259, 0.9695], ["O", 0.8493, 0.1676, 0.9686], ["O", 0.0233, 0.8893, 0.661], ["Ba", 0.9632, 0.6722, 0.691], ["O", 0.8966, 0.2334, 0.6018], ["Ba", 0.555, 0.5787, 0.5636], ["O", 0.0764, 0.2082, 0.8485], ["Sr", 0.7237, 0.5703, 0.7457], ["Ba", 0.6231, 0.164, 0.6313], ["O", 0.1735, 0.0979, 0.5982], ["Sr", 0.1951, 0.8413, 0.7519], ["O", 0.6997, 0.9777, 0.6578], ["O", 0.4624, 0.5093, 0.7145], ["O", 0.0327, 0.5079, 0.5396], ["Ba", 0.1245, 0.4766, 0.9392], ["Ba", 0.4207, 0.1328, 0.5691], ["O", 0.7094, 0.5701, 0.6686], ["Ba", 0.7763, 0.6019, 0.6237], ["O", 0.354, 0.6244, 0.5373], ["Ba", 0.779, 0.524, 0.9387], ["Ba", 0.8489, 0.7118, 0.8045], ["Ba", 0.5956, 0.8891, 0.8023], ["Ba", 0.4039, 0.9179, 0.6931], ["O", 0.4955, 0.9849, 0.5402], ["O", 0.6329, 0.9271, 0.7174], ["O", 0.0694, 0.2345, 0.7171], ["Ba", 0.3434, 0.434, 0.8671], ["O", 0.7519, 0.3554, 0.7156], ["O", 0.8657, 0.722, 0.9698], ["O", 0.0281, 0.6513, 0.6026], ["O", 0.6363, 0.322, 0.539], ["Sr", 0.4638, 0.4732, 0.8032], ["Ba", 0.6566, 0.1259, 0.938], ["Ba", 0.9365, 0.0042, 0.9494], ["O", 0.1706, 0.8479, 0.5403], ["O", 0.8711, 0.7925, 0.7182], ["Ba", 0.8216, 0.1664, 0.6979], ["O", 0.7775, 0.9778, 0.9124], ["O", 0.8139, 0.369, 0.9023], ["Ba", 0.2555, 0.7196, 0.5685], ["O", 0.5124, 0.5083, 0.9676], ["O", 0.321, 0.4982, 0.6], ["Ba", 0.1155, 0.0021, 0.8425], ["Sr", 0.4639, 0.7226, 0.744], ["Ba", 0.6958, 0.9959, 0.5709], ["O", 0.4238, 0.8891, 0.7701], ["O", 0.9823, 0.5116, 0.969], ["Ba", 0.5905, 0.1654, 0.7562]]}, "definitions": "The barrier for holes is the channel's valence edge less the insulator's, and that for electrons is the insulator's conduction edge less the channel's. By our own rule, the glass's valence edge passes over one filled level for every 20 anions, which in oxides usually puts it 0.2 to 0.7 eV under the highest, and with nitrogen can put it further. Its conduction edge passes over up to as many empty levels that are spread over fewer than ten atoms.", "run_times": ["r²SCAN and HSE06 on the channel's crystal (8 atoms): 8 s on 16 vCPUs (Intel Xeon).", "melt, quench and vibrations of the glass with PET-MAD, 6 runs (92 atoms): 1,122 to 1,205 s each on 4 vCPUs (AMD EPYC, Intel Xeon).", "r²SCAN relaxation of the glass in the DFT code, 6 runs (92 atoms): 292 to 1,151 s each on 16 vCPUs (AMD EPYC, Intel Xeon).", "levels of the glass in the DFT code, once with HSE06 and twice with dielectric-dependent PBE0, 6 runs (92 atoms): 361 to 1,125 s each on 16 vCPUs (AMD EPYC, Intel Xeon).", "melt and quench of the insulator on the channel with PET-MAD, 10 runs (266 atoms): 1,106 to 1,861 s each on 16 vCPUs (AMD EPYC).", "r²SCAN relaxation of the stack in the DFT code, 10 runs (362 atoms): 361 to 1,003 s each on 16 vCPUs (Intel Xeon)."]}